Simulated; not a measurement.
{"formula": "CdInSbTe", "space_group": "R3m", "property": "shifts of the vibrations at Γ with pressure", "method": {"name": "harmonic modes at Γ, from force constants by displacements in r²SCAN+rVV10, in cells with 2% less and more volume, with the shape and atoms relaxed", "program": "The DFT code, with our own scripts for the modes and their slopes", "known_error": "In our tests on 14 insulators without moments, half of 62 measured slopes, all under 10 cm⁻¹ per GPa, were met within 0.4, and nine in ten within 1.1."}, "notes": ["A Grüneisen parameter is −d ln ν/d ln V, and a slope is that times the frequency over the bulk modulus, both at zero pressure and 0 K.", "Under 50 cm⁻¹ neither a Grüneisen parameter nor a slope counts as a value, since a small error in the forces can change them much.", "In our tests, two codes' Grüneisen parameters differed by up to 0.15 for lines above 170 cm⁻¹, and mostly by up to 0.4 for those from 90 to 150, and none under 90 was compared. For a line near 90 cm⁻¹ that pressure softens fast, they were −5.9 and −4.4.", "Polar modes are taken at their transverse frequencies.", "The values leave out spin–orbit coupling.", "The remaining notes are on the crystal's structure and ground state.", "The ground state's two gaps alone don't show whether spin–orbit coupling has inverted the bands.", "Without spin–orbit coupling, a narrow gap in r²SCAN+rVV10 of a compound of Sb, Te, Hg or Tl can be too wide as well as too narrow.", "With spin–orbit coupling a gap in r²SCAN+rVV10 is usually too narrow, unless the bands are inverted, so it needn't be nearer the real one than the gap without."], "values": {"highest_mode_slope_cm-1_per_GPa": 5.7, "highest_mode_gruneisen_parameter": 1.38, "least_gruneisen_parameter_of_modes_from_50_cm-1": 0.8, "modes": [{"frequency_cm-1": 29, "symmetry": "E", "allowed_in": "Raman and infrared", "gruneisen_parameter": null, "slope_cm-1_per_GPa": null, "kinetic_energy_and_motion": "Cd 27%, In 26%, Sb 25%"}, {"frequency_cm-1": 115, "symmetry": "A1", "allowed_in": "Raman and infrared", "gruneisen_parameter": 0.8, "slope_cm-1_per_GPa": 2.0, "kinetic_energy_and_motion": "Cd 40%, Te 33%, In 15%"}, {"frequency_cm-1": 135, "symmetry": "E", "allowed_in": "Raman and infrared", "gruneisen_parameter": 2.0, "slope_cm-1_per_GPa": 6.0, "kinetic_energy_and_motion": "Te 51%, Cd 49%"}, {"frequency_cm-1": 153, "symmetry": "A1", "allowed_in": "Raman and infrared", "gruneisen_parameter": 1.7, "slope_cm-1_per_GPa": 5.9, "kinetic_energy_and_motion": "In 42%, Te 37%"}, {"frequency_cm-1": 163, "symmetry": "A1", "allowed_in": "Raman and infrared", "gruneisen_parameter": 1.4, "slope_cm-1_per_GPa": 5.1, "kinetic_energy_and_motion": "Sb 52%, Cd 26%, In 19%; stretches Cd–Sb"}, {"frequency_cm-1": 182, "symmetry": "E", "allowed_in": "Raman and infrared", "gruneisen_parameter": 1.38, "slope_cm-1_per_GPa": 5.7, "kinetic_energy_and_motion": "In 50%, Sb 50%; stretches In–Sb"}], "bulk_modulus_GPa": 44, "percent_change_of_axes_for_1_percent_of_volume": {"a": 0.34, "c": 0.32}}, "structure": {"cell": {"a": 4.605, "c": 22.666}, "sites": [["Cd", "3a", 0, 0, 0], ["In", "3a", 0, 0, 0.4961], ["Sb", "3a", 0, 0, 0.123], ["Te", "3a", 0, 0, 0.6217]], "relaxed_in": "r²SCAN+rVV10", "starting_structure": "a calculated one, made by putting other elements into a structure from the Materials Project or the Crystallography Open Database and relaxing it with the learned potential PET-OMat"}, "ground_state": {"method": "r²SCAN+rVV10", "program": "dft", "energy_above_hull_meV_per_atom": 17, "magnetic_order": "none"}, "notes_on_the_results": {"notes": ["A separate calculation of its harmonic spectrum, by frozen waves, found no imaginary mode at its own wavevectors."]}, "run_times": {"this_property": ["r²SCAN+rVV10 relaxation in a fixed cell, 5 runs (4 atoms, 256 k-points): from 13 s (1 step) to 34 s (4 steps) on 4 vCPUs (AMD EPYC), summing to 1.9 min.", "r²SCAN+rVV10 finite-difference Γ-point phonons with their ground state, 3 runs (4 atoms): from 32 s (256 k-points) to 60 s (1,323 k-points) on 16 vCPUs, summing to 2.4 min.", "r²SCAN+rVV10 finite-difference Γ-point phonons with their ground state (4 atoms, 1,323 k-points): 6 s on one H100 GPU.", "Together these used 46 vCPU-minutes and 6 s of an H100."]}}